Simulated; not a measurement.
{"formula": "La6CoRh2Au", "space_group": "R3", "property": "relaxed structure and formation energy", "method": {"name": "r²SCAN", "program": "dft", "known_error": "On alloys and other crystals with few anions or none in our tests, it missed measured formation enthalpies by 0.05 eV per atom and volumes by 1.5% on average. Its competing phases and elements may have used any of our builds. Put on one zero, their energies agreed within 0.13 meV per atom in nine of ten, but about one magnetic run in fifty ended in another state."}, "notes": ["A learned potential took the relaxation's first steps, and DFT finished it. No distortion of lower symmetry was looked for, except any that an order of spins or orbitals brings, so the crystal may be unstable against one.", "The values with spin–orbit coupling rest on a further run, with no atom moved. All the others leave it out.", "The hull is built from a list of measured and predicted phases of these elements, in the same method. Most of those were relaxed by a learned potential and then loosely by DFT, which in a few left the potential's cell as it was.", "In our tests the cohesive energies of 22 transition metals missed by 0.4 eV per atom on average, and a compound carries its elements' errors in proportion.", "The states at the Fermi level are averaged over about 0.1 eV.", "A label such as La1 counts that element's sites, in the structure's order.", "The formation energy is relative to double hcp La, ferromagnetic fcc Co (lower in r²SCAN than its usual form), fcc Rh and fcc Au.", "Our list of phases has no other structure of this formula, so none was compared.", "r²SCAN puts the magnetic metals Cr, Fe and Co too low in energy beside many of their compounds, so one that has been made can seem unstable, most of all where that element is among its competing phases. In our tests, the formation energies of CoSb, Co₂P, Zr₂Co, HfCo₂, FeGe, FeSi and Cr₃Si lay about 0.1 to 0.2 eV per atom above measured ones, but those of Pt's alloys with Cr or Fe (CrPt₃, FePt, FePt₃ and Fe₃Pt) lay about as far below."], "values": {"formation_energy_eV_per_atom": -0.467, "energy_above_hull_meV_per_atom": 102, "cohesive_energy_eV_per_atom": 4.73, "band_gap_eV": 0.0, "states_at_fermi_level_per_eV_per_atom": 0.86, "unenhanced_sommerfeld_coefficient_mJ_per_K2_per_mol_of_atoms": 2.04, "density_g_per_cm3": 7.24, "volume_Å3_per_atom": 29.71, "magnetic_order": "none", "formation_energy_with_spin_orbit_eV_per_atom": -0.47, "band_gap_with_spin_orbit_eV": 0.0, "states_at_fermi_level_with_spin_orbit_per_eV_per_atom": 0.86, "dimensions_of_bonding": 3, "is_polar": true, "nearest_neighbours_Å": {"La–Co": 2.76, "La–Rh": 2.88, "Rh–Au": 3.0}, "neighbours": {"La1": "1 Co at 2.76 Å, 2 Rh at 2.88 and 2.95 Å, 1 Au at 3.11 Å and 8 La at 3.90 to 4.09 Å", "La2": "1 Co at 2.85 Å, 2 Rh at 2.93 and 2.96 Å, 1 Au at 3.06 Å and 8 La at 3.90 to 4.09 Å", "Co": "6 La (3 at 2.76 and 3 at 2.85 Å) and 1 Rh at 3.10 Å", "Rh1": "6 La (3 at 2.93 and 3 at 2.95 Å) and 1 Au at 3.00 Å", "Rh2": "6 La (3 at 2.88 and 3 at 2.96 Å) and 1 Co at 3.10 Å", "Au": "1 Rh at 3.00 Å and 6 La (3 at 3.06 and 3 at 3.11 Å)"}, "lowest_mixture_of_other_formulas": [{"formula": "La7Rh3", "space_group": "P6_3mc", "share_of_atoms": 0.5, "formation_energy_eV_per_atom": -0.572, "structure_is_from": "the Materials Project"}, {"formula": "La5RhAu2", "space_group": "Pnma", "share_of_atoms": 0.4, "formation_energy_eV_per_atom": -0.709, "structure_is_by_analogy": true}, {"formula": "Co", "share_of_atoms": 0.1}], "energy_above_that_mixture_meV_per_atom": 102}, "structure": {"cell": {"a": 7.183, "c": 19.945}, "sites": [["La", "9b", 0.0022, 0.6518, 0], ["La", "9b", 0.0065, 0.364, 0.1743], ["Co", "3a", 0, 0, 0.5944], ["Rh", "3a", 0, 0, 0.2427], ["Rh", "3a", 0, 0, 0.7499], ["Au", "3a", 0, 0, 0.0925]], "relaxed_in": "r²SCAN", "before_relaxation": {"source": "a calculated one from the Alexandria database", "space_group": "R3", "cell": {"a": 7.191, "c": 20.039}, "sites": [["La", "9b", 0.0032, 0.6545, 0], ["La", "9b", 0.0054, 0.3651, 0.1745], ["Co", "3a", 0, 0, 0.5934], ["Rh", "3a", 0, 0, 0.244], ["Rh", "3a", 0, 0, 0.7503], ["Au", "3a", 0, 0, 0.0931]]}}, "notes_on_the_results": {"notes": ["No lower state came from starting with parallel or opposed spins."]}, "run_times": {"relaxation_and_ground_state": ["The learned potential PET-OMat, first guess at the structure, which DFT may not use (10 atoms): 10 s on 4 vCPUs (AMD EPYC).", "r²SCAN single point, 12 runs (10 atoms): from 19 s (5×5×5 k-mesh, light settings) to 66 s (5×5×5 k-mesh, spin-polarised, light settings) on 4 vCPUs (AMD EPYC), summing to 11 min.", "r²SCAN single point (10 atoms, 7×7×7 k-mesh): 19 s on 16 vCPUs (AMD EPYC).", "r²SCAN relaxation (10 atoms, 162 k-points, 6 steps): 22 s on 16 vCPUs (AMD EPYC).", "r²SCAN single point with band energies (10 atoms, 196 k-points, bands at 145 k-points): 33 s on 16 vCPUs (AMD EPYC).", "r²SCAN single point with density of states (10 atoms, 4×4×4 k-mesh, 8×8×8 k-mesh for the density of states): 25 s on 16 vCPUs (AMD EPYC).", "r²SCAN+SOC single point with density of states (10 atoms, 4×4×4 k-mesh, 8×8×8 k-mesh for the density of states): 64 s on 16 vCPUs (AMD EPYC).", "Together these used 90 vCPU-minutes."]}}